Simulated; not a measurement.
{"formula": "Mg2AgAu4Al", "space_group": "R-3m", "property": "Bader charges", "method": {"name": "r²SCAN, with Bader's analysis of the density", "program": "our DFT code", "known_error": "In our tests on over 100 crystals, our DFT code's and VASP's mean charges of an element differed by 0.01 e in the median, and by about 0.3 e at most, in perchlorates, where our DFT code's match a calculation with all the electrons."}, "notes": ["A Bader charge is not an oxidation state: in a salt it's usually smaller, and in an alloy it also counts how the atoms share the space.", "Our own script averages the atoms' charges, and gives any maximum of the density on a bond between two like atoms of a non-metal or metalloid to those atoms.", "Electrons between the atoms, as in an electride, count as an atom's unless the density has a maximum there.", "The values leave out spin–orbit coupling."], "structure": {"cell": {"a": 4.576, "c": 22.545}, "sites": [["Mg", "6c", 0, 0, 0.2555], ["Ag", "3a", 0, 0, 0], ["Au", "6c", 0, 0, 0.1314], ["Au", "6c", 0, 0, 0.3834], ["Al", "3b", 0, 0, 0.5]], "relaxed_in": "r²SCAN", "starting_structure": "a calculated one from the Alexandria database"}, "values": {"mean_charges_e": {"Mg": 1.64, "Ag": -0.01, "Au": -1.27, "Al": 1.82}, "mean_basin_volumes_Å3": {"Mg": 5.5, "Ag": 17.5, "Au": 25.1, "Al": 7.2}}, "ground_state": {"method": "r²SCAN", "program": "our DFT code", "energy_above_hull_meV_per_atom": 1, "magnetic_order": "none"}, "run_times": {"this_property": ["Our DFT code, r²SCAN single point with Bader charges (8 atoms, 864 k-points): 23 s on 4 vCPUs (AMD EPYC)."]}}